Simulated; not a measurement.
{"formula": "TiPd5Au4", "space_group": "C2/m", "property": "Bader charges", "method": {"name": "r²SCAN, with Bader's analysis of the density", "program": "our DFT code", "known_error": "In our tests on over 100 crystals, our DFT code's and VASP's mean charges of an element differed by 0.01 e in the median, and by about 0.3 e at most, in perchlorates, where our DFT code's match a calculation with all the electrons."}, "notes": ["Sites are numbered by element in the order of the structure's list, and are given only where an element's atoms differ by 0.05 e or more.", "A Bader charge is not an oxidation state: in a salt it's usually smaller, and in an alloy it also counts how the atoms share the space.", "Our own script averages the atoms' charges, and gives any maximum of the density on a bond between two like atoms of a non-metal or metalloid to those atoms.", "Electrons between the atoms, as in an electride, count as an atom's unless the density has a maximum there.", "The values leave out spin–orbit coupling."], "values": {"mean_charges_e": {"Ti": 1.63, "Pd": -0.11, "Au": -0.28}, "charges_of_unlike_sites_e": {"Pd1": -0.16, "Pd2": 0.01, "Pd3": -0.19, "Au1": -0.21, "Au2": -0.34}, "mean_basin_volumes_Å3": {"Ti": 9.6, "Pd": 15.6, "Au": 17.7}}, "structure": {"cell": {"a": 14.522, "b": 3.947, "c": 5.63, "beta": 100.64}, "sites": [["Ti", "2a", 0, 0, 0], ["Pd", "2c", 0, 0, 0.5], ["Pd", "4i", 0.1995, 0, 0.6062], ["Pd", "4i", 0.4073, 0, 0.1872], ["Au", "4i", 0.1986, 0, 0.1029], ["Au", "4i", 0.4002, 0, 0.6887]], "relaxed_in": "r²SCAN", "starting_structure": "a calculated one from the Alexandria database"}, "ground_state": {"method": "r²SCAN", "program": "our DFT code", "energy_above_hull_meV_per_atom": 44, "magnetic_order": "none"}, "run_times": {"this_property": ["Our DFT code, r²SCAN single point with Bader charges (10 atoms, 588 k-points): 27 s on 16 vCPUs (Intel Xeon)."]}}